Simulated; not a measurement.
{"formula": "AgNi2F6", "space_group": "P4_2/mnm", "property": "effective masses", "method": {"name": "r²SCAN+U without spin–orbit coupling or phonons, as the bare bands' conductivity masses, averaged over each edge's carriers at 300 K", "program": "The DFT code and BoltzTraP2 26.3.1"}, "notes": ["A carrier's mass is the harmonic mean over directions.", "The distance to the next band is the least at one k-point, among the states within 0.1 eV of the edge.", "The moments are held in their order, which a real crystal may have lost at 300 K. Another order, even of nearly the same energy, can halve or double a heavy mass.", "Values are capped at 50 mₑ. A heavier mass is only rough, and the interpolation's noise can make it far too light.", "These masses can depend strongly on the U, and with the same U two codes differed by a quarter in one of our tests. Real carriers in such a crystal may hop as small polarons, which are left out.", "The remaining notes are on the crystal's structure and ground state.", "r²SCAN+U can choose the wrong magnetic order, or give one to a crystal that really has none."], "caution": "Some of these results are doubtful; see the notes after them.", "values": {"electron_mass_mₑ": 2.1, "electron_masses_by_direction_mₑ": {"in the ab plane": 1.4, "along c": "over 50"}, "electron_density_of_states_mass_mₑ": 4.0, "effective_density_of_conduction_states_at_300_K_per_cm3": 2e+20, "conduction_bottom_at": "M", "distance_to_the_next_conduction_band_of_its_spin_eV": 3.75, "hole_mass_mₑ": 48, "hole_masses_by_direction_mₑ": {"in the ab plane": 34, "along c": "over 50"}, "hole_density_of_states_mass_mₑ": 22, "effective_density_of_valence_states_at_300_K_per_cm3": 2.6e+21, "valence_top_at": "X", "distance_to_the_next_valence_band_of_its_spin_eV": 0.11}, "structure": {"cell": {"a": 4.727, "c": 9.803}, "sites": [["Ag", "2a", 0, 0, 0], ["Ni", "4e", 0, 0, 0.3311], ["F", "4f", 0.3137, 0.3137, 0], ["F", "8j", 0.2942, 0.2942, 0.3168]], "relaxed_in": "r²SCAN+U (U = 2.4 eV on Ni)", "starting_structure": "a calculated one from the Alexandria database"}, "ground_state": {"method": "r²SCAN+U", "program": "dft", "energy_above_hull_meV_per_atom": 43, "magnetic_order": "antiferromagnetic"}, "notes_on_the_results": {"notes": ["Electrons, whose edge lies at M: 1.41 mₑ in the ab plane and 390 along c, with a harmonic mean of 2.11. Their density-of-states mass, with all bands and valleys, is 4.05 mₑ. At the edge's own wavevector, the next band of its spin lies 3.88 eV higher. Among the states within 0.1 eV of the edge, that vertical distance falls to about 3.75 eV.", "Holes, whose edge lies at X: 33.5 mₑ in the ab plane and 330 along c, with a harmonic mean of 47.8. Their density-of-states mass, with all bands and valleys, is 22.1 mₑ. At the edge's own wavevector, the next band of its spin lies 0.42 eV lower. Among the states within 0.1 eV of the edge, that vertical distance falls to about 0.11 eV.", "The gap of these bands, 0.44 eV, is well under HSE06's, 2.00, but HSE06 can overstate the gaps of such compounds, so either may be the nearer.", "The real crystal may be a metal, without these band edges.", "The remaining notes are on the crystal's structure and ground state.", "The crystal has moments on Ag, which has no U, and in our tests on such compounds the gap in r²SCAN+U was typically a third of HSE06's."], "on_the_method": {"known_error": "We have no test on magnets or on bands as narrow as its holes', whose masses depend strongly on the functional and the U, and whose real carriers often hop as small polarons."}}, "run_times": {"this_property": ["r²SCAN+U single point with band energies, 5 runs (18 atoms, 192 k-points, spin-polarised): from 17 s (bands at 50 k-points) to 51 s (bands at 320 k-points) on 16 vCPUs (AMD EPYC), summing to 3.0 min.", "BoltzTraP2, band interpolation and Boltzmann transport (18 atoms, 8 bands, 484 irreducible k-points): 7 s on 4 vCPUs (Intel Xeon).", "Together these used 49 vCPU-minutes."]}}